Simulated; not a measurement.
{"formula": "CsTlRe2O8", "space_group": "P-3m1", "property": "spin–orbit splittings at the band edges", "method": {"name": "r²SCAN with spin–orbit coupling", "program": "dft", "known_error": "In our tests on 11 semiconductors with no atom heavier than tellurium, r²SCAN's split-off energies were typically 5% under the measured ones (in Carrier and Wei, arXiv:cond-mat/0403409), while its gaps are usually too narrow, and its spin splittings have had only one test against measurement (Sakano et al., arXiv:1205.3005)."}, "notes": ["The bands, and so the gap, were made self-consistent with spin–orbit coupling, with no atom moved.", "The crystal has an inversion, which with time reversal keeps every level twofold, so no band's spins are split.", "The remaining notes are on the crystal's structure and ground state.", "The gap in r²SCAN+rVV10 is typically 20 to 30% too narrow, by our tests."], "values": {"r²SCAN_gap_without_the_coupling_eV": 4.05, "r²SCAN_gap_with_the_coupling_eV": 3.96, "valence_top_at": "H", "conduction_bottom_at": "L", "valence_spin_splitting_meV": 0, "valence_spin_splitting_coefficient_α_eV_Å": 0, "conduction_spin_splitting_meV": 0, "conduction_spin_splitting_coefficient_α_eV_Å": 0}, "structure": {"cell": {"a": 6.165, "c": 8.836}, "sites": [["Cs", "1a", 0, 0, 0], ["Tl", "1b", 0, 0, 0.5], ["Re", "2d", "1/3", "2/3", 0.2079], ["O", "2d", "1/3", "2/3", 0.0124], ["O", "6i", 0.1803, 0.8197, 0.2723]], "relaxed_in": "r²SCAN+rVV10", "starting_structure": "a calculated one from the Alexandria database"}, "ground_state": {"method": "r²SCAN+rVV10", "program": "dft", "energy_above_hull_meV_per_atom": 71, "magnetic_order": "none"}, "notes_on_the_results": {"notes": ["Without the coupling, neither edge is a threefold level that lies clear of the other bands, so no split-off energy is given."]}, "run_times": {"this_property": ["r²SCAN single point, 2 runs (12 atoms): 9 s (36 k-points) and 15 s (144 k-points) on 4 vCPUs (Intel Xeon).", "r²SCAN single point with band energies, 3 runs (12 atoms, 36 k-points): from 12 s (bands at 24 k-points) to 23 s (bands at 47 k-points) on 4 vCPUs (Intel Xeon), summing to 51 s.", "r²SCAN+SOC single point with band energies (12 atoms, 36 k-points, with a search for the band edges over many further k-points): 16 s on 16 vCPUs (Intel Xeon).", "Together these used 9.3 vCPU-minutes."]}}